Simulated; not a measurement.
{"compound": "Ga(C9H15O2)3", "formula": "C27H45GaO6", "g_per_mol": 535.4, "ligands_with_charges_guessed_from_their_bond_lengths": {"C9H15O2": "CCCCC(C(C)=O)=C(C)[O-], bound by 2 O in the start"}, "crystal": "This packing is hypothetical. The start is the measured structure of Co(C9H15O2)3 (at 293 K, Cortijo et al., 2017, doi:10.1021/acs.inorgchem.6b03094; COD 4345632), with its Co replaced by Ga. A real crystal of the compound, if there is one, may pack or join in another way, which would probably make it less volatile. As it's used here, it's in P-1 and is made of molecules, with 2 C27H45GaO6 in a primitive cell.", "method": "Plane-wave PAW DFT in VASP 6.6.1, at 520 eV, without spin–orbit coupling. rev-vdW-DF2 relaxed the crystal, with its cell and in its starting symmetry unless a mode at Γ proved clearly unstable, and the free molecule. r²SCAN-D4, r²SCAN+rVV10 and, in all but the dearest crystals, PBE0-D4 are single points on those structures. The compound is taken to stay this crystal and to evaporate whole: melting, other crystal forms, the loss of a ligand and decomposition weren't calculated, so a value doesn't show that it can be sublimed. Each molecule is in a cube that keeps it over 9 Å from its images, with a dipole correction. The crystal's k-mesh is 2×2×1 for its energies, in a primitive cell of 7.8×11.8×15.3 Å, and repeats over at least 10.5 Å for its relaxation. PBE0's exact exchange is cut off at 7 Å in both phases. No larger or smaller molecule was tried in the vapour. Its vibrations weren't calculated, so it has no vapour pressure, and the crystal's stability is untested.", "known_errors": ["In a check against measurements, rev-vdW-DF2 met our marks for enthalpies and temperatures, but missed our mark for changes between like compounds. They're mostly halides, carbonyls, cyclopentadienyls and β-diketonates, with no amide or alkoxide. Some vibrations, single points and gases' shapes were redone after its first scores.", "On 69 measured crystals the enthalpy's mean error was 13% in rev-vdW-DF2, 13% in r²SCAN-D4, 19% in r²SCAN+rVV10 and 11% in PBE0-D4, with biases of +8%, +3%, +17% and +3%. Part of that is the measurements', as two of one compound differ by 13% on average, in the 39 that have several. In rev-vdW-DF2 the change between 92 like pairs was off by 14 kJ/mol (81% of its mean size), with the right sign in 40 of the 53 changes of 10 kJ/mol or more.", "On 29, the kelvins at which a measured pressure is reached were off by 8%, 12%, 8% and 12%, in that order of methods, and the pressures by a mean 1.0, 1.6, 1.0 and 1.7 powers of ten. For the 16 metal-organics, hypothetical packings included, log10 of the calculated pressure over the measured one averaged +1.2, +1.9, +0.1 and +2.4, and 9 M(acac)3's entropies of sublimation were 12 to 20% too high, which r²SCAN+rVV10's high enthalpies offset.", "Hypothetical packings were off by 24% in 25 enthalpies and 15% in 6 temperatures, in rev-vdW-DF2. The worst temperature, ZrBr4's, was off by -44%.", "A second DFT program, our DFT code, repeated 44 early crystals' static energies on the same structures. It differed by a mean 1.5% in r²SCAN+rVV10, but was always lower in rev-vdW-DF2: by 4 to 7% for compounds with carbon, and by up to 18% for halides.", "In small crystals, 680 eV (six tested) or finer grids (five) moved the static energies by 0.6% at most. Another 3 Å on the least vacuum and the mesh's least repeat (eleven) moved them by up to 0.3%, or 2% in SbI3. A larger cell for the vibrations moved six crystals' entropies by up to 1.6%, and their lowest optical modes by up to 7%, but in 39 whose first cell had forces of over 0.04 eV/Å it moved the entropy by up to 6%, and in 17 of those a low mode by 10 to 58%. ", "For a random 30 early molecules of over 35 atoms, a longer search of the gas's shapes, from another seed, gained at most 0.6 kJ/mol (0.3% of the static energy). "], "spin": {"net_unpaired_electrons": "0", "about": "No other spin of the crystal's own molecule was calculated."}, "sublimation": [{"change": "Ga(C9H15O2)3, crystal → Ga(C9H15O2)3, gas", "static_energy_kJ_per_mol": {"rev-vdW-DF2": 199.6, "r²SCAN-D4": 179.1, "r²SCAN+rVV10": 205.2, "PBE0-D4": 168.9, "range": "36.3 kJ/mol, 19% of their mean size"}, "enthalpy_at_298_K_kJ_per_mol_guessed_as_2RT_less": {"rev-vdW-DF2": 194.6, "r²SCAN-D4": 174.1, "r²SCAN+rVV10": 200.3, "PBE0-D4": 163.9, "range": "36.4 kJ/mol, 20% of their mean size"}}], "parts_of_the_first_static_energy_kJ_per_mol": {"parting_the_rigid_molecules_in_rev-vdW-DF2": 222.2, "their_relaxing_in_the_gas_in_rev-vdW-DF2": -22.7, "the_D4_term_of_r²SCAN-D4": 112.8, "the_D4_term_of_PBE0-D4": 181.6}, "in_rev-vdW-DF2": {"mean_bonds_Å": {"relaxed_crystal": {"Ga–O": 1.969}, "gas": {"Ga–O": 1.971}}, "crystal": {"density_g_per_cm3": 1.32, "short_contacts_between_molecules_Å": {"O···H": 2.33, "H···H": 2.14, "C···C": 3.33}, "space_group": "P-1", "hall_symbol": "-P 1", "cell_Å_and_degrees": [7.815, 11.808, 15.288, 82.726, 77.241, 79.529], "fractional_sites": "Ga 0.3394 0.0208 0.2523; O 0.3487 0.0542 0.1227; O 0.0820 0.0758 0.2767; O 0.3832 0.1785 0.2612; O 0.3266 0.9874 0.3828; O 0.3088 0.8600 0.2466; O 0.5990 0.9722 0.2279; C 0.2245 0.1114 0.0836; C 0.9915 0.1391 0.2218; C 0.3427 0.2325 0.3331; C 0.2908 0.0622 0.4416; C 0.4263 0.7689 0.2521; C 0.6842 0.8687 0.2391; C 0.0523 0.1595 0.1278; C 0.2859 0.1833 0.4220; C 0.6069 0.7666 0.2548; C 0.2773 0.1262 0.9825; C 0.8048 0.1861 0.2662; C 0.3688 0.3578 0.3153; C 0.2595 0.0083 0.5374; C 0.3571 0.6568 0.2546; C 0.8807 0.8649 0.2320; C 0.5556 0.3213 0.0200; C 0.7276 0.3816 0.4802; C 0.1112 0.4569 0.1225; C 0.9279 0.2295 0.0703; C 0.2239 0.2603 0.4991; C 0.7241 0.6513 0.2698; C 0.6989 0.2291 0.9739; C 0.9304 0.3587 0.4536; C 0.9706 0.4930 0.2049; C 0.8119 0.1580 0.0378; C 0.0195 0.2890 0.5275; C 0.8356 0.5987 0.1842; H 0.3075 0.2144 0.9605; H 0.1704 0.1149 0.9499; H 0.3965 0.0640 0.9591; H 0.8006 0.1929 0.3377; H 0.7154 0.1255 0.2615; H 0.7529 0.2703 0.2346; H 0.4205 0.3762 0.2430; H 0.4630 0.3762 0.3538; H 0.2430 0.4165 0.3351; H 0.1169 0.0218 0.5692; H 0.3310 0.0428 0.5799; H 0.3048 0.9147 0.5361; H 0.3484 0.6100 0.3222; H 0.4442 0.5988 0.2063; H 0.2235 0.6762 0.2394; H 0.9273 0.9321 0.1800; H 0.9617 0.7813 0.2166; H 0.9063 0.8867 0.2956; H 0.4722 0.2815 0.0796; H 0.6131 0.3884 0.0428; H 0.4681 0.3664 0.9744; H 0.6728 0.3004 0.5022; H 0.6682 0.4260 0.4235; H 0.6822 0.4376 0.5361; H 0.0494 0.4445 0.0668; H 0.1966 0.3752 0.1380; H 0.1967 0.5238 0.0976; H 0.8417 0.2997 0.1075; H 0.0056 0.2738 0.0109; H 0.2785 0.2193 0.5582; H 0.2775 0.3422 0.4810; H 0.8157 0.6614 0.3129; H 0.6428 0.5879 0.3094; H 0.7870 0.2700 0.9165; H 0.6366 0.1701 0.9448; H 0.9708 0.3119 0.3922; H 0.9802 0.4424 0.4354; H 0.9004 0.4200 0.2361; H 0.0369 0.5130 0.2568; H 0.7249 0.1183 0.0963; H 0.8991 0.0854 0.0030; H 0.9860 0.3377 0.5879; H 0.9626 0.2081 0.5483; H 0.9071 0.6648 0.1409; H 0.7481 0.5755 0.1435"}, "gas": {"Ga(C9H15O2)3": {"search": "The learned potential OrbMol-v2 relaxed 96 shaken starts, with any groups turned, and no other isomer tried. DFT relaxed the shape that it has in the crystal's start, and the potential's lowest. The second ended lower, by 9.3 kJ/mol.", "ligand_atoms_at_bonding_distance": "Ga has 6 O", "dipole_D": 1.89, "structure_Å": "Ga -0.708 -0.381 -0.422; O -1.145 0.039 -2.282; O -0.470 1.554 -0.088; O 1.188 -0.603 -0.951; O -0.146 -0.710 1.455; O -2.563 -0.257 0.194; O -1.006 -2.290 -0.765; C -0.753 1.075 -2.936; C -0.165 2.442 -0.970; C 2.218 -0.395 -0.208; C 1.016 -0.455 1.945; C -3.193 -1.206 0.799; C -1.792 -3.034 -0.068; C -0.185 2.246 -2.371; C 2.195 -0.214 1.197; C -2.811 -2.568 0.799; C -1.005 0.988 -4.424; C 0.179 3.792 -0.376; C 3.526 -0.409 -0.970; C 1.066 -0.495 3.458; C -4.450 -0.745 1.502; C -1.583 -4.516 -0.283; C 4.224 2.691 -3.252; C 3.624 4.074 1.422; C -1.614 -3.027 5.109; C 0.340 3.322 -3.303; C 3.460 0.176 1.939; C -3.509 -3.564 1.705; C 2.838 3.067 -2.732; C 3.647 2.590 1.059; C -2.510 -2.697 3.916; C 1.767 3.045 -3.821; C 3.539 1.678 2.281; C -2.697 -3.888 2.976; H -1.693 1.783 -4.756; H -1.449 0.011 -4.647; H -0.076 1.104 -5.001; H -0.486 4.580 -0.763; H 1.211 4.090 -0.616; H 0.069 3.729 0.713; H 3.310 -0.626 -2.024; H 4.211 -1.177 -0.576; H 4.047 0.557 -0.902; H 1.477 0.433 3.880; H 1.707 -1.321 3.808; H 0.050 -0.645 3.841; H -5.321 -1.368 1.250; H -4.645 0.295 1.213; H -4.321 -0.787 2.595; H -0.822 -4.652 -1.060; H -2.515 -5.015 -0.589; H -1.241 -5.009 0.641; H 4.980 2.721 -2.451; H 4.222 1.673 -3.674; H 4.552 3.379 -4.047; H 3.713 4.711 0.528; H 4.453 4.332 2.100; H 2.683 4.339 1.931; H -1.496 -2.164 5.781; H -0.608 -3.329 4.772; H -2.027 -3.859 5.702; H -0.333 3.439 -4.169; H 0.336 4.302 -2.800; H 3.547 -0.403 2.873; H 4.350 -0.094 1.349; H -4.495 -3.184 2.010; H -3.711 -4.503 1.164; H 2.876 4.075 -2.276; H 2.544 2.370 -1.928; H 2.814 2.365 0.371; H 4.580 2.359 0.511; H -3.499 -2.360 4.278; H -2.074 -1.856 3.348; H 2.020 3.788 -4.600; H 1.791 2.056 -4.316; H 4.405 1.853 2.946; H 2.641 1.972 2.857; H -1.698 -4.264 2.685; H -3.191 -4.714 3.522"}}}, "run_times": ["r²SCAN single point on a molecule, to choose its spin, in VASP (79 atoms): 87 s on 32 vCPUs (AMD EPYC).", "rev-vdW-DF2 relaxation of a crystal and its cell in VASP (158 atoms): 1,499 s on 16 vCPUs (Intel Xeon).", "single points on a crystal, up to r²SCAN+rVV10, in VASP (158 atoms): 614 s on 16 vCPUs (Intel Xeon).", "single points on a crystal, up to PBE0, in VASP (158 atoms): 5,077 s on 16 vCPUs (Intel Xeon).", "rev-vdW-DF2 single point on a molecule in its crystal's shape, in VASP (79 atoms): 301 s on 32 vCPUs (AMD EPYC).", "a search of a molecule's shapes, with the learned potential OrbMol-v2 (79 atoms): 648 s on 8 vCPUs (Intel Xeon).", "rev-vdW-DF2 relaxation of a molecule in VASP, 2 runs (79 atoms): 1,235 to 1,879 s each on 32 vCPUs (AMD EPYC).", "single points on a molecule, up to r²SCAN+rVV10, in VASP (79 atoms): 622 s on 32 vCPUs (AMD EPYC).", "single points on a molecule, up to PBE0, in VASP (79 atoms): 1,155 s on 32 vCPUs (Intel Xeon)."]}